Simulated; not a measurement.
{"formula": "Mg3CuAu4", "space_group": "P4/mmm", "property": "plasma frequency and Fermi velocity", "method": {"name": "r²SCAN", "program": "The DFT code and BoltzTraP2 26.3.1", "known_error": "In our tests on 28 metals, its plasma frequencies missed the measured ones by 13% in the median and were mostly too high, most of all in the magnets Fe and FeSn, at 1.7 and 2.6 times the measured."}, "notes": ["BoltzTraP2 interpolated the bands from 360 irreducible k-points. The sums over the Fermi surface are at 300 K, without spin–orbit coupling. The plasma frequency is Drude's, unscreened. All electrons are taken to have one mean free path λ, which isn't calculated. Correlations that make electrons heavier are left out."], "values": {"plasma_frequency_eV": 7.68, "rms_fermi_velocity_1e5_m_per_s": 12.0, "resistivity_times_mean_free_path_1e-16_ohm_m2": 10.4, "lowest_plasma_frequency_eV": 7.25, "highest_plasma_frequency_eV": 7.88, "resistivity_times_mean_free_path_along_best_axis_1e-16_ohm_m2": 9.86, "resistivity_times_mean_free_path_along_worst_axis_1e-16_ohm_m2": 11.9}, "structure": {"cell": {"a": 3.242, "c": 12.693}, "sites": [["Mg", "1a", 0, 0, 0], ["Mg", "2g", 0, 0, 0.2621], ["Cu", "1b", 0, 0, 0.5], ["Au", "2h", 0.5, 0.5, 0.1311], ["Au", "2h", 0.5, 0.5, 0.3866]], "relaxed_in": "r²SCAN", "starting_structure": "a calculated one from the Alexandria database"}, "ground_state": {"method": "r²SCAN", "program": "dft", "energy_above_hull_meV_per_atom": 13, "magnetic_order": "none"}, "notes_on_the_results": {"notes": ["The plasma frequency is 7.88 eV in the ab plane and 7.25 along c, with a root mean square of 7.68. On their own k-mesh, these sums have 0.26 states per eV and atom at the Fermi level.", "The resistivity times λ is 9.86 × 10⁻¹⁶ Ω m² in the ab plane and 11.9 along c, with a harmonic mean of 10.4."]}, "run_times": {"this_property": ["r²SCAN single point with band energies, 2 runs (8 atoms, 324 k-points): 12 s (bands at 162 k-points) and 18 s (bands at 72 k-points) on 4 vCPUs (AMD EPYC).", "r²SCAN single point with band energies, 3 runs (8 atoms, 324 k-points): from 10 s (bands at 360 k-points) to 13 s (bands at 320 k-points) on 16 vCPUs (AMD EPYC), summing to 36 s.", "BoltzTraP2, band interpolation and Boltzmann transport, 3 runs (8 atoms, 7 bands): from 21 s (72 irreducible k-points) to 23 s (360 irreducible k-points) on 4 vCPUs (AMD EPYC), summing to 65 s.", "Together these used 16 vCPU-minutes."]}}